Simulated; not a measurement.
{"formula": "Tl3Cr2NpSe6", "space_group": "C2/m", "property": "orbital make-up of the electronic states", "method": {"name": "r²SCAN+rVV10, with Löwdin's projections of the states", "program": "our DFT code", "known_error": "In our tests on 61 crystals, our DFT code and VASP agreed within 0.05 eV on a centre and 1 point on a share nine times in ten, but another choice of orbitals often changes a share by 10 to 60% of itself, and typically moves a centre by 0.1 eV, or by 0.3 for an early metal's d and 0.7 for a metal's p."}, "notes": ["Our DFT code projects the states on free atoms' orbitals, made orthogonal by Löwdin's method, and our own script averages over energy, so counts and shares are approximate.", "A shell's centre is the mean energy of the middle 80% of its filled states, over all its element's atoms, and its marks are the means around their 10% and 90% points. Its count includes its share of the bonds, so a formally empty shell has one too.", "In reality the 5f states of Np are much changed by spin–orbit coupling and by correlation, which are left out, so their figures are only a rough guide.", "Densities of states are of both spins, and are converged to about 5%, except beside narrow peaks and in dips. Those at the Fermi level are averaged over about 0.1 eV, so beside a steep edge they take in its tail.", "The rest of the states lies in shells that aren't named, such as most elements' outer s, or in no orbital, as between the atoms. Most metals' empty p shells aren't projected on, so their neighbours' counts and shares take in part of that weight.", "The d shell of Np is wide enough to take in part of the neighbours' states, so its weight in the filled states and at the Fermi level can be too high.", "These states are calculated without spin–orbit coupling, which would split Se 4p and Tl 6p.", "The remaining notes are on the crystal's structure and ground state.", "A partly filled 5f shell has several states in r²SCAN, and a calculation can end in one that is up to 0.1 eV per atom above the lowest, with another gap and another ranking of the magnetic orders.", "The ground state's moments on neptunium are the spins alone, without the orbital moments that spin–orbit coupling brings. The real moments on neptunium, and their order, may be quite different, or they may vanish.", "r²SCAN puts the filled 5f levels of neptunium too high and the empty ones too low, which can close a gap, and then makes its magnetic order unreliable.", "Without a U, r²SCAN+rVV10 can turn an insulating sulfide or selenide with moments into a metal, as r²SCAN did GaV₄S₈ in our tests, though most such metals had no gap in HSE06 either.", "r²SCAN+rVV10 can give a metal moments that are too large, or that the real one lacks, and can choose the wrong order."], "caution": "The crystal's structure or ground state is in some doubt; see the notes after the results.", "values": {"filled_shells": {"Tl 6s": {"electrons_per_atom": 1.8, "centre_eV": -5.48, "lower_mark_eV": -7.3, "upper_mark_eV": -1.9}, "Tl 6p": {"electrons_per_atom": 1.0, "centre_eV": null, "lower_mark_eV": null, "upper_mark_eV": -1.7}, "Cr 3d": {"electrons_per_atom": 4.7, "centre_eV": -2.65, "lower_mark_eV": -4.5, "upper_mark_eV": -1.5}, "Np 6d": {"electrons_per_atom": 2.1, "centre_eV": null, "lower_mark_eV": null, "upper_mark_eV": -1.9}, "Np 5f": {"electrons_per_atom": 4.2, "centre_eV": -0.8, "lower_mark_eV": -2.1, "upper_mark_eV": -0.3}, "Se 4p": {"electrons_per_atom": 4.5, "centre_eV": -3.16, "lower_mark_eV": -5.2, "upper_mark_eV": -1.5}}, "states_at_the_fermi_level_per_eV_per_atom": 0.18, "mean_states_per_eV_per_atom_in_ranges_from_the_fermi_level": {"−1.5 to 0 eV": 0.42, "−0.3 to 0 eV": 0.26, "0 to 0.3 eV": 0.2, "0 to 1.5 eV": 0.48}, "shares_at_the_fermi_level_percent": {"Np 5f": 33, "Cr 3d": 22, "Se 4p": 20, "Tl 6p": 16, "Tl 6s": 2, "Np 6d": 1, "the rest": 6}, "states_at_the_fermi_level_per_eV_per_atom_of_its_element": {"Tl 6s": 0.014, "Tl 6p": 0.12, "Cr 3d": 0.24, "Np 6d": 0.023, "Np 5f": 0.71, "Se 4p": 0.072}}, "structure": {"cell": {"a": 6.735, "b": 11.619, "c": 8.04, "beta": 106.42}, "sites": [["Tl", "2a", 0, 0, 0], ["Tl", "4g", 0, 0.3451, 0], ["Cr", "4h", 0, 0.1669, 0.5], ["Np", "2d", 0, 0.5, 0.5], ["Se", "4i", 0.1986, 0, 0.6862], ["Se", "8j", 0.2476, 0.3181, 0.695]], "relaxed_in": "r²SCAN+rVV10", "starting_structure": "a calculated one from the Alexandria database"}, "ground_state": {"method": "r²SCAN+rVV10", "program": "our DFT code", "energy_above_hull_meV_per_atom": 36, "magnetic_order": "ferromagnetic", "kind_of_order_is_decided_in_this_method": false}, "notes_on_the_results": {"notes": ["Part of Tl 6p lies far down, among the s bands, which pull its lower mark down to −13.4 eV, and can pull its centre too, which comes out at −5.40 eV, so neither is given as a value.", "Part of Np 6d lies far down, among the s bands, which pull its lower mark down to −13.4 eV, and can pull its centre too, which comes out at −4.91 eV, so neither is given as a value.", "Energies are from the Fermi level, and states are counted down to −12 eV, or −17 for Tl 6s, Tl 6p, Cr 3d, Np 6d and Se 4p. A shell may have gaps between its marks, so its centre is a mean and needn't be a level. Weight in a distant band can pull a mark far out, and the centre too.", "Within 1.5 eV of the Fermi level the density of states, per eV and atom and averaged over about 0.1 eV, is highest (1.27) at +1.45 eV. Within 1.5 eV of the Fermi level it is lowest (0.11) at −0.90 eV.", "The remaining notes are on the crystal's structure and ground state.", "The magnetic order is undecided, since the states that were compared may fill their orbitals differently.", "Spin–orbit coupling takes the ground state's density of states at the Fermi level from 0.18 to 0.35 per eV per atom."]}, "run_times": {"this_property": ["Our DFT code, r²SCAN+rVV10 single point with density of states (12 atoms, 245 k-points, 1,296-point k-mesh for the density of states, spin-polarised): 6.2 min on 16 vCPUs (Intel Xeon)."]}}